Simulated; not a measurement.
{"material": "Re(0001) on MgF₂(100) (rutile structure)", "family": "metal films on oxides and halides", "design": {"metal": "Re(0001)", "substrate": "MgF2(100)"}, "interface": "Re(0001) on MgF₂(100) (rutile structure)", "metal_structure": "hcp", "model": "A clean film on a clean face, at 0 K. It is strained to a common cell with at least six of its atoms to a layer, and never to a smaller one or a multiple of that, even where the two lattices match, so it usually meets the face at many different sites. The work of adhesion is the work to part them, or twice the metal's surface energy if that is less. The contact angle follows from it by the Young–Dupré equation.", "method": "r²SCAN+rVV10 with PAW at 450 eV, in the DFT code. The learned potential PET-MAD searched for the face's reconstruction and the film's placing, and DFT relaxed the lowest that it found, with the ceramic's lower half held and the film's outer layers rigid. There is no dipole correction. Each material's crystal and surface energy, and an insulator's band edges, were calculated once beforehand, and aren't among this design's timed runs.", "check_against_measurements": {"summary": "The work of adhesion was compared with published wetting, mostly read at second hand (Harding 1970, Ogino 1973, Li 1992, Gladkikh 2015, and others). Nearly all is of liquid drops, whose works were divided by 0.78, the median ratio of the liquids' measured tensions to the calculated surface energies. On 46 pairs, changes were 0.73 J/m² off, against 0.84 for predicting none, but changes of substrate alone were no better than predicting none, and Fe, Co and Ni on silica came out about 1 J/m² too low. So the least change is supported only for a change of metal. A single contact angle, fitted to all pairs, does better, at 0.60. Pairs that reacted in the laboratory were left out, though some are allowed here, such as Ti on MgO. The angle was not scored, and the height and the barrier are unchecked. Three pairs that were found later, on Y₂O₃ and BaTiO₃, were missed by 0.4 to 0.6 J/m², and leave those figures nearly as they are. Only 16 of the listed crystals were compared, so the rest are unchecked, as are films of Sb, Bi and compounds.", "properties": {"work of adhesion": {"bar": "missed, with an error in a change of 0.73 J/m² where at most 0.45 was allowed, and 73% of signs right where 80% were needed", "least_change_taken_as_resolved": "0.8 J/m²"}}, "failed": {"a work of adhesion's change between two substrates": "an error in a change of 0.68 J/m², against a bar of 0.45 and 0.60 for predicting no change"}}, "known_limit": "The work to part is the strained film's, while the metal's surface energy is the unstrained one. The contact angle, the cap on the work of adhesion and any interface energy therefore mix the two, and may be biased where the strain changes the film's area by over 5%, as it does in this cell. The size of that bias wasn't calculated.", "work_of_adhesion_J_per_m2": 0.48, "work_to_part_J_per_m2": 0.48, "work_to_part_before_sides_relax_J_per_m2": 0.67, "work_to_part_by_PET_MAD_J_per_m2": 0.31, "given_back_as_sides_relax_J_per_m2": {"film": 0.05, "ceramic": 0.15}, "contact_angle_degrees": 148, "metal_surface_energy_J_per_m2": 3.21, "ceramic_surface_energy_mean_of_both_faces_J_per_m2": 1.01, "first_layer_above_highest_ceramic_atom_angstrom": 2.29, "first_layer_to_nearest_ceramic_atom": {"Re–F": {"least_angstrom": 2.37, "mean_angstrom": 2.81, "film_atoms": 10, "film_atoms_near_the_least": 5, "near_means_within_angstrom": 0.35}, "Re–Mg": {"least_angstrom": 3.26, "mean_angstrom": 3.51, "film_atoms": 10, "film_atoms_near_the_least": 6, "near_means_within_angstrom": 0.35}}, "in_the_top_angstrom_of_a_cell_of_the_bare_face": "1 F and 1 Mg", "area_angstrom2": 69.9, "film_principal_strains": [0.0486, 0.0167], "angle_as_laid_between_film_shortest_in_plane_bond_and_face_shortest_repeat_degrees": 18.6, "k_mesh": [4, 3, 1], "electron_barrier_with_HSE06_edges_eV": 2.88, "ceramic_HSE06_gap_on_its_mesh_eV": 9.54, "barrier_range_over_the_middle_atoms_eV": 0.15, "barrier_definition": "The bulk's HSE06 conduction edge, lined up on the electrostatic potential at the slab's middle atoms, less the slab's r²SCAN+rVV10 Fermi level. The range is the span of those atoms' line-ups. That span is between single sites of a thin, relaxed slab, and isn't the mean's error. In 173 test designs the innermost atoms alone moved the mean by at most about 0.25 eV.", "bulk_HSE06_and_r2SCAN_edges_seconds_on_16_CPUs": 7, "structure_relaxed_by_PET_MAD": {"cell_angstrom": [[-4.604, -6.076, 0.0], [9.209, -3.038, 0.0], [0.0, 0.0, 28.493]], "elements": ["F", "F", "F", "F", "F", "Mg", "Mg", "Mg", "Mg", "Mg", "F", "F", "F", "F", "F", "F", "F", "F", "F", "F", "Mg", "Mg", "Mg", "Mg", "Mg", "F", "F", "F", "F", "F", "F", "F", "F", "F", "F", "Mg", "Mg", "Mg", "Mg", "Mg", "F", "F", "F", "F", "F", "F", "F", "F", "F", "F", "Mg", "Mg", "Mg", "Mg", "Mg", "F", "F", "F", "F", "F", "Re", "Re", "Re", "Re", "Re", "Re", "Re", "Re", "Re", "Re", "Re", "Re", "Re", "Re", "Re", "Re", "Re", "Re", "Re", "Re", "Re", "Re", "Re", "Re", "Re", "Re", "Re", "Re", "Re", "Re", "Re", "Re", "Re", "Re", "Re", "Re", "Re", "Re", "Re", "Re"], "positions_angstrom": [[1.627, -6.079, 5.5], [-2.977, -6.079, 5.5], [1.627, -3.041, 5.5], [6.231, -6.079, 5.5], [6.231, -3.041, 5.5], [2.238, -4.56, 6.459], [-2.367, -4.56, 6.459], [2.238, -1.522, 6.459], [6.842, -4.56, 6.459], [2.238, -7.598, 6.459], [3.306, -6.078, 7.314], [-1.298, -6.078, 7.314], [3.306, -3.04, 7.314], [-1.298, -3.04, 7.314], [7.91, -3.04, 7.314], [0.943, -4.559, 7.907], [5.547, -7.597, 7.907], [0.943, -1.52, 7.907], [5.547, -4.559, 7.907], [0.943, -7.597, 7.907], [4.606, -6.077, 8.783], [0.001, -6.077, 8.783], [4.606, -3.039, 8.783], [0.001, -3.039, 8.783], [0.001, -0.001, 8.783], [3.696, -4.557, 9.692], [-0.908, -4.557, 9.692], [3.696, -1.519, 9.692], [-0.908, -1.519, 9.692], [3.696, -7.596, 9.692], [1.362, -6.073, 10.251], [-3.236, -6.062, 10.266], [1.364, -3.039, 10.262], [5.964, -6.081, 10.258], [5.95, -3.044, 10.261], [2.331, -4.564, 11.102], [-2.275, -4.542, 11.114], [2.338, -1.514, 11.087], [6.906, -4.563, 11.092], [2.317, -7.593, 11.096], [3.3, -6.085, 11.954], [-1.327, -6.063, 11.994], [3.296, -3.041, 11.958], [-1.3, -3.008, 11.956], [7.89, -3.06, 11.919], [1.044, -4.554, 12.651], [5.63, -7.557, 12.685], [1.074, -1.479, 12.62], [5.645, -4.61, 12.7], [1.014, -7.597, 12.61], [4.514, -6.115, 13.518], [-0.019, -6.066, 13.436], [4.613, -3.095, 13.402], [0.038, -2.987, 13.374], [9.191, -2.98, 13.354], [3.541, -4.599, 14.19], [-0.93, -4.427, 14.208], [3.778, -1.597, 14.272], [-0.763, -1.423, 14.279], [3.429, -7.675, 14.14], [1.729, -10.554, 16.482], [2.744, -7.8, 16.419], [-1.005, -11.086, 16.436], [4.48, -10.025, 16.447], [5.466, -7.169, 16.492], [6.365, -12.08, 16.536], [7.226, -9.37, 16.538], [3.611, -12.788, 16.478], [9.122, -11.358, 16.477], [10.088, -8.714, 16.542], [2.051, -12.168, 18.541], [2.97, -9.422, 18.513], [3.886, -6.69, 18.499], [4.802, -11.56, 18.536], [5.711, -8.834, 18.55], [6.679, -13.696, 18.572], [7.585, -10.959, 18.578], [8.497, -8.218, 18.56], [0.216, -10.042, 18.51], [10.368, -10.366, 18.543], [1.763, -10.55, 20.768], [2.684, -7.816, 20.768], [-1.0, -11.158, 20.768], [4.525, -9.943, 20.768], [5.446, -7.208, 20.768], [6.367, -12.069, 20.768], [7.288, -9.335, 20.768], [3.604, -12.677, 20.768], [9.13, -11.462, 20.768], [10.05, -8.727, 20.768], [2.07, -12.171, 22.993], [2.991, -9.436, 22.993], [3.912, -6.702, 22.993], [4.832, -11.563, 22.993], [5.753, -8.829, 22.993], [6.674, -13.69, 22.993], [7.595, -10.955, 22.993], [8.516, -8.221, 22.993], [0.228, -10.044, 22.993], [10.358, -10.348, 22.993]]}, "structure_relaxed_by_DFT": {"cell_angstrom": [[-4.604, -6.076, 0.0], [9.209, -3.038, 0.0], [0.0, 0.0, 28.493]], "elements": ["F", "F", "F", "F", "F", "Mg", "Mg", "Mg", "Mg", "Mg", "F", "F", "F", "F", "F", "F", "F", "F", "F", "F", "Mg", "Mg", "Mg", "Mg", "Mg", "F", "F", "F", "F", "F", "F", "F", "F", "F", "F", "Mg", "Mg", "Mg", "Mg", "Mg", "F", "F", "F", "F", "F", "F", "F", "F", "F", "F", "Mg", "Mg", "Mg", "Mg", "Mg", "F", "F", "F", "F", "F", "Re", "Re", "Re", "Re", "Re", "Re", "Re", "Re", "Re", "Re", "Re", "Re", "Re", "Re", "Re", "Re", "Re", "Re", "Re", "Re", "Re", "Re", "Re", "Re", "Re", "Re", "Re", "Re", "Re", "Re", "Re", "Re", "Re", "Re", "Re", "Re", "Re", "Re", "Re", "Re"], "positions_angstrom": [[1.627, -6.079, 5.5], [-2.977, -6.079, 5.5], [1.627, -3.041, 5.5], [6.231, -6.079, 5.5], [6.231, -3.041, 5.5], [2.238, -4.56, 6.459], [-2.367, -4.56, 6.459], [2.238, -1.522, 6.459], [6.842, -4.56, 6.459], [2.238, -7.598, 6.459], [3.306, -6.078, 7.314], [-1.298, -6.078, 7.314], [3.306, -3.04, 7.314], [-1.298, -3.04, 7.314], [7.91, -3.04, 7.314], [0.943, -4.559, 7.907], [5.547, -7.597, 7.907], [0.943, -1.52, 7.907], [5.547, -4.559, 7.907], [0.943, -7.597, 7.907], [4.606, -6.077, 8.783], [0.001, -6.077, 8.783], [4.606, -3.039, 8.783], [0.001, -3.039, 8.783], [0.001, -0.001, 8.783], [3.696, -4.557, 9.692], [-0.908, -4.557, 9.692], [3.696, -1.519, 9.692], [-0.908, -1.519, 9.692], [3.696, -7.596, 9.692], [1.369, -6.072, 10.219], [-3.227, -6.06, 10.232], [1.374, -3.033, 10.224], [5.977, -6.077, 10.225], [5.965, -3.041, 10.228], [2.315, -4.557, 11.103], [-2.278, -4.539, 11.118], [2.331, -1.512, 11.095], [6.908, -4.556, 11.101], [2.313, -7.594, 11.104], [3.294, -6.074, 11.907], [-1.327, -6.063, 11.955], [3.29, -3.039, 11.926], [-1.301, -3.005, 11.924], [7.9, -3.052, 11.896], [1.023, -4.545, 12.61], [5.623, -7.552, 12.631], [1.052, -1.488, 12.59], [5.626, -4.59, 12.642], [1.0, -7.593, 12.575], [4.506, -6.101, 13.444], [-0.039, -6.056, 13.419], [4.59, -3.079, 13.384], [0.004, -2.983, 13.38], [9.199, -2.984, 13.35], [3.573, -4.59, 14.162], [-0.947, -4.446, 14.168], [3.757, -1.564, 14.227], [-0.804, -1.424, 14.24], [3.499, -7.649, 14.104], [1.729, -10.565, 16.532], [2.716, -7.818, 16.481], [-1.006, -11.106, 16.49], [4.461, -10.025, 16.499], [5.438, -7.193, 16.537], [6.34, -12.106, 16.571], [7.224, -9.405, 16.571], [3.578, -12.81, 16.528], [9.108, -11.379, 16.536], [10.061, -8.723, 16.588], [2.033, -12.186, 18.582], [2.966, -9.436, 18.562], [3.872, -6.7, 18.556], [4.784, -11.579, 18.574], [5.7, -8.855, 18.577], [6.655, -13.713, 18.6], [7.563, -10.968, 18.606], [8.472, -8.227, 18.607], [0.202, -10.057, 18.558], [10.34, -10.385, 18.581], [1.77, -10.57, 20.819], [2.691, -7.836, 20.819], [-0.992, -11.178, 20.819], [4.533, -9.962, 20.819], [5.453, -7.228, 20.819], [6.374, -12.089, 20.819], [7.295, -9.355, 20.819], [3.612, -12.697, 20.819], [9.137, -11.482, 20.819], [10.058, -8.747, 20.819], [2.077, -12.19, 23.044], [2.998, -9.456, 23.044], [3.919, -6.722, 23.044], [4.84, -11.583, 23.044], [5.76, -8.848, 23.044], [6.681, -13.709, 23.044], [7.602, -10.975, 23.044], [8.523, -8.241, 23.044], [0.235, -10.064, 23.044], [10.365, -10.367, 23.044]]}, "run_times": ["search of a film's placings with PET-MAD (100 atoms): 84 s on 16 vCPUs (AMD EPYC).", "r²SCAN+rVV10 relaxation of a slab, 5 runs (40 to 100 atoms): 26 to 455 s each on 16 vCPUs (AMD EPYC, Intel Xeon).", "r²SCAN+rVV10 levels of a slab (100 atoms): 146 s on 16 vCPUs (Intel Xeon)."]}